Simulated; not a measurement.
{"series": "Capture at the (+3/+2) level of Sn_Ga in crystalline InGaZnO₄, with Ga and Zn ordered in rows, alone and with a neighbouring defect", "what_changes": "the neighbour", "about": "These values are gathered from the members' own records, and the series may have further members that aren't given here. A pair of members is compared in the methods that have both. The methods disagree on it if two put it in opposite orders, each by more than any stated margin, and it's otherwise too close to tell if one is within that margin. Signs are counted likewise. A percentage is null where the mean size is within the margin. Agreement between methods doesn't show that they're right.", "quantities": [{"quantity": "the level above the valence band, in eV", "methods_and_checks": ["DFT, in supercells of 120 to 224 sites, with the screened hybrid HSE06, r²SCAN with 1/ε∞ of exact exchange (DD-r²SCAN), the middle-range hybrid HISS and plain r²SCAN. Each has its own band edges and its own curves, along the line between the two charges' minima. A small v is a vacancy. HSE06's levels passed their lab check, missing 55 measured ones, mostly in Si, Ge and GaN, by 0.13 eV on average (10% of the gap), while HISS's and r²SCAN's failed it. HSE06's differences within a host missed by 0.14 eV, nearly their own mean size, its only three in oxides were about 0.4 eV too shallow, and no gate oxide or silicon nitride was checked."], "members": [{"member": "N_O–Sn_Ga", "note": "It lies on site 3 of O's 4 kinds (2 Ga and 2 Zn at a mean 2.03 Å in the crystal). +2 is never the stable charge. Its own record has further notes. It's outside the gap in r²SCAN.", "HSE06": 0.58, "DD-r²SCAN": 1.19, "HISS": 1.2, "r²SCAN": -0.36}, {"member": "Sn_Ga–W_In", "note": "It lies on site 1 of In's 2 kinds (6 O at a mean 2.19 Å in the crystal). Its own record has further notes. The search for starts, in HSE06 or r²SCAN, met a state well under its own lowest Sn_Ga–W_In(+3), at this charge or another, in which the host had rearranged further or another defect had formed. That state wasn't taken as a start.", "HSE06": 2.35, "DD-r²SCAN": 2.73, "HISS": 2.73, "r²SCAN": 1.48}], "agreement": {"margin": 0.03, "all methods": {"on_each_member's_sign": {"agree": 1, "disagree": 1}, "on_each_pair's_order": {"agree": 1, "disagree": 0}}, "DD-r²SCAN against HSE06": {"on_each_member's_sign": {"agree": 2, "disagree": 0}, "on_each_pair's_order": {"agree": 1, "disagree": 0}, "mean_difference": 0.495, "mean_absolute_difference_as_percent_of_the_mean_size": 33.8, "mean_absolute_difference_in_changes_between_members_as_percent_of_their_mean_size": 13.0}, "HISS against HSE06": {"on_each_member's_sign": {"agree": 2, "disagree": 0}, "on_each_pair's_order": {"agree": 1, "disagree": 0}, "mean_difference": 0.5, "mean_absolute_difference_as_percent_of_the_mean_size": 34.1, "mean_absolute_difference_in_changes_between_members_as_percent_of_their_mean_size": 13.6}, "r²SCAN against HSE06": {"on_each_member's_sign": {"agree": 1, "disagree": 1}, "on_each_pair's_order": {"agree": 1, "disagree": 0}, "mean_difference": -0.905, "mean_absolute_difference_as_percent_of_the_mean_size": 61.8, "mean_absolute_difference_in_changes_between_members_as_percent_of_their_mean_size": 4.0}}}, {"quantity": "the mean of the two charges' relaxation energies, in eV", "methods_and_checks": ["DFT, in supercells of 120 to 224 sites, with the screened hybrid HSE06, r²SCAN with 1/ε∞ of exact exchange (DD-r²SCAN), the middle-range hybrid HISS and plain r²SCAN. Each has its own band edges and its own curves, along the line between the two charges' minima. A small v is a vacancy. These missed their lab check: 20 in HSE06, mostly in GaN, were too large by 0.17 eV on average (53% of their mean), as an offset and not a factor, though changes within a host were good to 28%."], "members": [{"member": "N_O–Sn_Ga", "note": "It lies on site 3 of O's 4 kinds (2 Ga and 2 Zn at a mean 2.03 Å in the crystal). +2 is never the stable charge. Its own record has further notes. r²SCAN's rests on an extended curve.", "HSE06": 1.31, "DD-r²SCAN": 1.42, "HISS": 1.49, "r²SCAN": 1.04}, {"member": "Sn_Ga–W_In", "note": "It lies on site 1 of In's 2 kinds (6 O at a mean 2.19 Å in the crystal). Its own record has further notes. HSE06's and r²SCAN's rest on an extended curve.", "HSE06": 0.95, "DD-r²SCAN": 1.04, "HISS": 1.08, "r²SCAN": 0.78}], "agreement": {"margin": 0.03, "all methods": {"on_each_member's_sign": {"agree": 2, "disagree": 0}, "on_each_pair's_order": {"agree": 1, "disagree": 0}}, "DD-r²SCAN against HSE06": {"on_each_member's_sign": {"agree": 2, "disagree": 0}, "on_each_pair's_order": {"agree": 1, "disagree": 0}, "mean_absolute_difference_as_percent_of_the_mean_size": 8.8, "mean_absolute_difference_in_changes_between_members_as_percent_of_their_mean_size": 5.6}, "HISS against HSE06": {"on_each_member's_sign": {"agree": 2, "disagree": 0}, "on_each_pair's_order": {"agree": 1, "disagree": 0}, "mean_difference": 0.155, "mean_absolute_difference_as_percent_of_the_mean_size": 13.7, "mean_absolute_difference_in_changes_between_members_as_percent_of_their_mean_size": 13.9}, "r²SCAN against HSE06": {"on_each_member's_sign": {"agree": 2, "disagree": 0}, "on_each_pair's_order": {"agree": 1, "disagree": 0}, "mean_difference": -0.22, "mean_absolute_difference_as_percent_of_the_mean_size": 19.5, "mean_absolute_difference_in_changes_between_members_as_percent_of_their_mean_size": 27.8}}}, {"quantity": "the classical barrier to capturing an electron, in eV, where the level is in the gap and the curves give one under 2.5", "methods_and_checks": ["DFT, in supercells of 120 to 224 sites, with the screened hybrid HSE06, r²SCAN with 1/ε∞ of exact exchange (DD-r²SCAN), the middle-range hybrid HISS and plain r²SCAN. Each has its own band edges and its own curves, along the line between the two charges' minima. A small v is a vacancy. These missed their lab check: half of 16 in HSE06 were 0.12 to 2.3 eV where the measured activation energy is under 0.09, so a high one doesn't show that the real capture is slow."], "members": [{"member": "N_O–Sn_Ga", "note": "It lies on site 3 of O's 4 kinds (2 Ga and 2 Zn at a mean 2.03 Å in the crystal). +2 is never the stable charge. Its own record has further notes."}, {"member": "Sn_Ga–W_In", "note": "It lies on site 1 of In's 2 kinds (6 O at a mean 2.19 Å in the crystal). Its own record has further notes. HSE06's, DD-r²SCAN's, HISS's and r²SCAN's rest on an extended curve.", "HSE06": 0.02, "DD-r²SCAN": 0.02, "HISS": 0.01, "r²SCAN": 0.06}]}, {"quantity": "the classical barrier to capturing a hole, in eV, where the level is in the gap and the curves give one under 2.5", "methods_and_checks": ["DFT, in supercells of 120 to 224 sites, with the screened hybrid HSE06, r²SCAN with 1/ε∞ of exact exchange (DD-r²SCAN), the middle-range hybrid HISS and plain r²SCAN. Each has its own band edges and its own curves, along the line between the two charges' minima. A small v is a vacancy. These missed their lab check: half of 16 in HSE06 were 0.12 to 2.3 eV where the measured activation energy is under 0.09, so a high one doesn't show that the real capture is slow."], "members": [{"member": "N_O–Sn_Ga", "note": "It lies on site 3 of O's 4 kinds (2 Ga and 2 Zn at a mean 2.03 Å in the crystal). +2 is never the stable charge. Its own record has further notes.", "DD-r²SCAN": 0.0, "HISS": 0.01}, {"member": "Sn_Ga–W_In", "note": "It lies on site 1 of In's 2 kinds (6 O at a mean 2.19 Å in the crystal). Its own record has further notes. HSE06's and HISS's rest on an extended curve."}]}]}